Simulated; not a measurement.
{"formula": "Y2Sc4C3S3", "space_group": "C2/c", "property": "orbital make-up of the electronic states", "method": {"name": "r²SCAN, with Löwdin's projections of the states", "program": "our DFT code", "known_error": "In our tests on 61 crystals, our DFT code and VASP agreed within 0.05 eV on a centre and 1 point on a share nine times in ten, but another choice of orbitals often changes a share by 10 to 60% of itself, and typically moves a centre by 0.1 eV, or by 0.3 for an early metal's d and 0.7 for a metal's p."}, "notes": ["Our DFT code projects the states on free atoms' orbitals, made orthogonal by Löwdin's method, and our own script averages over energy, so counts and shares are approximate.", "A shell's centre is the mean energy of the middle 80% of its filled states, over all its element's atoms, and its marks are the means around their 10% and 90% points. Its count includes its share of the bonds, so a formally empty shell has one too.", "Energies are from the valence-band top, and states are counted down to −17 eV. A shell may have gaps between its marks, so its centre is a mean and needn't be a level. Weight in a distant band can pull a mark far out, and the centre too.", "The shares of the highest filled and the lowest empty state are means over any states that are degenerate with them. Those within 0.3 eV can differ, since a flatter band nearby can outweigh that state.", "The rest of the states lies in shells that aren't named, such as most elements' outer s, or in no orbital, as between the atoms. Most metals' empty p shells aren't projected on, so their neighbours' counts and shares take in part of that weight.", "The d shells of Y and Sc are wide enough to take in part of the neighbours' states, so their weight in the filled states can be too high."], "caution": "The crystal's structure or ground state is in some doubt; see the notes after the results.", "structure": {"cell": {"a": 10.617, "b": 6.127, "c": 12.784, "beta": 105.97}, "sites": [["Y", "8f", 0.0476, 0.0831, 0.8923], ["Sc", "8f", 0.1171, 0.4187, 0.1001], ["Sc", "8f", 0.2156, 0.4165, 0.3999], ["C", "4c", 0.25, 0.25, 0], ["C", "8f", 0.0875, 0.2625, 0.5], ["S", "4e", 0, 0.5669, 0.25], ["S", "8f", 0.1751, 0.0922, 0.2498]], "relaxed_in": "r²SCAN", "starting_structure": "a calculated one from the Open Quantum Materials Database"}, "values": {"filled_shells": {"Y 4d": {"electrons_per_atom": 1.9, "centre_eV": null, "lower_mark_eV": null, "upper_mark_eV": -0.9}, "Sc 3d": {"electrons_per_atom": 1.6, "centre_eV": null, "lower_mark_eV": null, "upper_mark_eV": -0.9}, "C 2p": {"electrons_per_atom": 3.5, "centre_eV": -1.39, "lower_mark_eV": -2.6, "upper_mark_eV": -0.8}, "S 3p": {"electrons_per_atom": 4.8, "centre_eV": -3.56, "lower_mark_eV": -4.8, "upper_mark_eV": -1.9}}, "shares_within_0.3_eV_of_the_valence_band_top_percent": {"C 2p": 45, "S 3p": 32, "Sc 3d": 15, "Y 4d": 5, "the rest": 2}, "shares_within_0.3_eV_of_the_conduction_band_bottom_percent": {"Sc 3d": 57, "Y 4d": 33, "C 2p": 3, "S 3p": 2, "the rest": 4}, "shares_of_the_highest_filled_state_percent": {"C 2p": 46, "S 3p": 39, "Sc 3d": 11, "Y 4d": 3, "the rest": 2}, "shares_of_the_lowest_empty_state_percent": {"Sc 3d": 59, "Y 4d": 37, "the rest": 4}}, "ground_state": {"method": "r²SCAN", "program": "our DFT code", "energy_above_hull_meV_per_atom": 47, "magnetic_order": "none"}, "notes_on_the_results": {"notes": ["Part of Y 4d lies far down, among the s bands, which pull its lower mark down to −10.3 eV, and can pull its centre too, which comes out at −3.28 eV, so neither is given as a value.", "Part of Sc 3d lies far down, among the s bands, which pull its lower mark down to −8.0 eV, and can pull its centre too, which comes out at −2.41 eV, so neither is given as a value.", "The remaining notes are on the crystal's structure and ground state.", "In r²SCAN, a gap as narrow as this crystal's is often half the real one, or less."]}, "run_times": {"this_property": ["Our DFT code, r²SCAN single point with density of states (24 atoms, 108 k-points, 605-point k-mesh for the density of states): 62 s on 16 vCPUs (AMD EPYC)."]}}